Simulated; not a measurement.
{"formula": "FrMnAlF6", "space_group": "Imma", "property": "refractive index and optical absorption", "method": {"name": "r²SCAN+U by independent particles, moved to HSE06's gap, without excitons, local fields, phonons or spin–orbit coupling", "program": "dft", "known_error": "We have no test on magnets, and in our tests on 54 other crystals with direct gaps over 1.2 eV, it missed the refractive index measured below the gap by 3% on average."}, "notes": ["In a magnet one shift for all transitions is crude, and those within an ion's own shell, which colour many such crystals, are missing.", "The onsets share the error of HSE06's gap. We have no test on such salts of divalent manganese, and in our tests on ten ionic halides without moments, to which it gave 4 to 6 eV, HSE06 was 1.1 to 2.6 eV narrower than the measured band gap.", "The remaining notes are on the crystal's structure and ground state.", "Nearly all the compounds of Fr from which the hull is built are copies of like elements' compounds, so a missing competing phase is likelier than usual.", "In our tests on five chlorides and bromides, the gap in r²SCAN with a U was up to 1.5 eV too narrow. We have tested no fluoride, whose gap may be several eV too narrow.", "r²SCAN+U can choose the wrong magnetic order, or give one to a crystal that really has none."], "structure": {"cell": {"a": 7.165, "b": 7.511, "c": 10.328}, "sites": [["Fr", "4e", 0, 0.25, 0.6152], ["Mn", "4a", 0, 0, 0], ["Al", "4c", 0.25, 0.25, 0.25], ["F", "4e", 0, 0.25, 0.2865], ["F", "4e", 0, 0.25, 0.9139], ["F", "16j", 0.2175, 0.0806, 0.1293]], "relaxed_in": "r²SCAN+U (U = 1.7 eV on Mn)", "starting_structure": "a guess, made by putting other elements into another crystal's structure, with its cell estimated from like compounds, by learned potentials and a fit to DFT's volumes"}, "values": {"refractive_index_at_long_wavelengths": 1.49, "electronic_permittivity": 2.21, "refractive_index_at_589_nm": 1.5, "refractive_index_at_589_nm_by_polarisation": {"along a": 1.5, "along b": 1.5, "along c": 1.49}, "birefringence_at_long_wavelengths": 0.004, "birefringence_at_589_nm": 0.004, "abbe_number": 89, "onset_of_direct_absorption_at_1_per_μm_eV": 6.76, "onset_above_band_gap_eV": 1.43, "onset_of_direct_absorption_at_10_per_μm_eV": 9.15, "direct_absorption_at_589_nm_per_μm": 0, "efficiency_of_an_ideal_solar_cell_0.5_μm_thick_by_direct_absorption_percent": 0.0}, "ground_state": {"method": "r²SCAN+U", "program": "dft", "energy_above_hull_meV_per_atom": 0, "magnetic_order": "antiferromagnetic"}, "notes_on_the_results": {"notes": ["Every transition is moved up by 1.01 eV, which makes the least direct gap 5.39 eV, as in HSE06. The band gap in HSE06 is 5.33 eV, and without phonons nothing is absorbed between the two.", "The transition across r²SCAN+U's least direct gap, at Γ, is forbidden or nearly so: its Kane energy 2|p|²/m is under 0.01 eV. No transition at that point up to 3.0 eV higher has a mean Kane energy of 1 eV.", "Direct absorption that is under 1 per μm, but can still matter in a thick piece, begins at the least direct gap of 5.39 eV.", "Some polarisation reaches 1 per μm at 6.68 eV, and each has done so by 6.83 eV. But they don't all reach it at once until 7.41 eV. By axis, it is first reached at 6.82 eV along a, 6.74 eV along b and 6.68 eV along c.", "Up to 12 eV, the mean ε₂, smoothed by 0.1 eV, has a peak of 0.14 at 6.8 eV."]}, "run_times": {"this_property": ["HSE06 single point with band energies (18 atoms, 3×3×3 k-mesh, bands at 5 k-points, spin-polarised): 38 s on 32 vCPUs (Intel Xeon).", "r²SCAN+U single point with independent-particle optics, 2 runs (18 atoms, 144 k-points, spin-polarised): 51 s (1 k-point for the optics, 43 empty bands) and 6.3 min (68 empty bands, k·p interpolation between the k-points) on 16 vCPUs.", "Together these used 2.2 vCPU-hours."]}}